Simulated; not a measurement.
{"formula": "Ba2GeO4", "space_group": "P2_1/c", "property": "point defect", "of": {"defect": "interstitial O"}, "method": {"name": "HSE06 supercell at one k-point, with the atoms held where r²SCAN left them after a search in PBEsol, and corrected for its size", "program": "VASP 6.6.1, with our DFT code for the band gap and the permittivities, and pydefect 0.10.1 for the correction"}, "notes": ["Charges from +2 to −2 were calculated, in a supercell of 56 atoms whose images lie 9.7 Å apart. There, at one mean-value k-point, away from Γ, VASP relaxed 17 defect structures with PBEsol, and then, with r²SCAN, the best at each charge that the defect held. A relaxation stops, often at its first step in the second functional, once it is predicted to gain under 4 meV more in the first or 8 meV in the second, and that gain is counted. One that runs out of steps may have up to 50 meV left. The size correction (after Kumagai and Oba) uses a static permittivity of 13 to 21 by axis.", "Each charge's spin was chosen at a k-point that splits degenerate levels, and in PBEsol unless another came close there, so a higher one may be the true one. Only its likeliest places were calculated, so a lower one may have been missed. Only the nearest neighbours are listed, so longer bonds may be left out.", "The remaining notes are on the crystal's structure and ground state.", "The gap in r²SCAN is typically 20 to 30% too narrow, by our tests."], "caution": "Some of these results are doubtful; see the notes after them.", "values": {"host_band_gap_eV": 5.83, "stable_charges": [2, 1, 0, -2], "further_charges_may_be_stable": true, "transition_levels": [{"charges": "+2/+1", "above_valence_band_eV": 0.96, "below_conduction_band_eV": 4.86}, {"charges": "+1/0", "above_valence_band_eV": 1.02, "below_conduction_band_eV": 4.81}, {"charges": "0/-2", "above_valence_band_eV": 2.62, "below_conduction_band_eV": 3.21}]}, "structure": {"cell": {"a": 6.01, "b": 7.61, "c": 11.832, "beta": 118.13}, "sites": [["Ba", "4e", 0.0355, -0.0012, 0.3028], ["Ba", "4e", 0.3192, 0.658, 0.5793], ["Ge", "4e", 0.336, 0.2209, 0.5805], ["O", "4e", 0.1459, 0.1805, 0.1399], ["O", "4e", 0.231, 0.1826, 0.9269], ["O", "4e", 0.299, 0.5074, 0.073], ["O", "4e", 0.3457, 0.7222, 0.3249]], "relaxed_in": "r²SCAN", "starting_structure": "a calculated one from the Alexandria database"}, "ground_state": {"method": "r²SCAN", "program": "our DFT code", "energy_above_hull_meV_per_atom": 0, "magnetic_order": "none"}, "notes_on_the_results": {"notes": ["VASP then ran HSE06 on five of the defect's structures and on the perfect cell, with the atoms held. Those are the states that were stable in r²SCAN or might become so, and the hybrid hasn't tested any other charge. The valence-band top is the perfect cell's highest level, moved by r²SCAN's step from its k-point to the true top, and the gap of 5.8 eV is HSE06's by our DFT code.", "As the Fermi level rises through the gap, the defect's charge goes from +2 to +1, then 0, then −2. (+2/+1) lies 0.96 eV above the valence-band top and 4.86 eV below the conduction-band bottom. (+1/0) lies 1.02 eV above the valence-band top and 4.81 eV below the conduction-band bottom. (0/−2) lies 2.62 eV above the valence-band top and 3.21 eV below the conduction-band bottom. It takes more than one electron at once, but there the charge −1 lies 0.04 eV higher, so near that a negative U isn't shown.", "Counting from the valence-band top, the study from r²SCAN's energies, in the same gap, has (+2/+1) at 0.62 eV; (+1/0) at 1.10 eV; (0/−1) at 2.49 eV; (−1/−2) at 2.68 eV.", "At a charge of −2, it has 1 Ge at 1.83 Å and 3 Ba at 2.54 to 2.62 Å, and one O atom has moved 1.4 Å away from it. At a charge of 0, it has 1 O at 1.55 Å, and one O atom has moved 1.0 Å away from it. At a charge of +1, with one unpaired electron and 84% of the atoms' spin on two O, it has 1 O at 1.39 Å. At a charge of +2, it has 2 O at 1.43 to 1.50 Å.", "At a charge of +1, HSE06 leaves a force of 2.1 eV/Å, net of any in the perfect cell, on an atom, so that state might gain up to some tenths of an eV by relaxing.", "The charge +1 is stable by only 0.03 eV, which is within this method's error, so it may not be stable at all. In the study in r²SCAN, the last hole at a charge of +2 is bound hardly more deeply, if at all, than one that traps itself in the perfect crystal, which gains 0.92 eV with its self-interaction avoided. So it may belong or pass to the host, and that charge may not be stable. HSE06 often makes so wide a gap too narrow, by a few tenths of an eV or, in the widest, by over 2 eV, so levels may lie further from one edge or both than is given, and one just inside the true gap may be missed."], "on_the_method": {"known_error": "This sort of defect wasn't checked systematically, but donors' levels deeper than 0.1 eV were 0.3 eV from measured ones on average, and anion vacancies' 0.5 eV."}}, "run_times": {"this_property": ["Our DFT code, r²SCAN single point (28 atoms, 24 k-points): 15 s on 4 vCPUs (AMD EPYC).", "Our DFT code, HSE06 single point with band energies (28 atoms, 12 k-points, bands at 1 k-point): 2.2 min on 16 vCPUs (AMD EPYC).", "Our DFT code, r²SCAN single point with band energies (28 atoms, 40 k-points, bands at 4 k-points): 11 s on 16 vCPUs (AMD EPYC).", "Our DFT code, r²SCAN DFPT Γ-point phonons, permittivity and Born charges with their ground state (28 atoms, 24 k-points, further k-points of its own for the field's response): 2.0 min on 16 vCPUs (AMD EPYC).", "pydefect, finite-size charge corrections, 21 runs: 2 s each on 4 vCPUs, summing to 42 s.", "Its runs, timed or not, include those on the perfect crystal, and the semilocal search for the defect's structures."]}}